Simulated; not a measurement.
{"formula": "K2H2Se", "space_group": "C2/c", "property": "electric field gradients and quadrupole couplings", "method": {"name": "r²SCAN", "program": "dft", "known_error": "In our tests on 74 crystals, 83 quadrupole couplings of various elements lay typically 10% from the measured ones, and within 25% four times in five, though small ones can be far off."}, "notes": ["The gradients are for atoms at rest. Vzz is the tensor's principal value of largest size. A coupling is the size of eQVzz/h, for the isotope's tabulated quadrupole moment Q (Stone, IAEA, INDC(NDS)-0833, 2021).", "Our tests had no ²H.", "The remaining notes are on the crystal's structure and ground state.", "The gap in r²SCAN is typically 20 to 30% too narrow, by our tests."], "structure": {"cell": {"a": 9.573, "b": 5.412, "c": 9.428, "beta": 110.88}, "sites": [["K", "8f", 0.1267, 0.2337, 0.127], ["H", "8f", 0.2216, 0.2986, 0.4805], ["Se", "4e", 0, 0.7276, 0.25]], "relaxed_in": "r²SCAN", "starting_structure": "a calculated one from the Alexandria database"}, "values": {"sites": {"K": {"Vzz_1e21_V_per_m2": 0.48, "asymmetry": 0.23, "Vzz_axis": "at 64° to the line to its nearest atom, an H", "isotope": "39K", "quadrupole_coupling_size_MHz": 0.704, "highest_NQR_line_MHz": 0.355}, "H": {"Vzz_1e21_V_per_m2": 3.06, "asymmetry": 0.0, "isotope": "2H", "quadrupole_coupling_size_MHz": 0.211, "highest_NQR_line_MHz": 0.158}, "Se": {"Vzz_1e21_V_per_m2": -0.8, "asymmetry": 0.14}}}, "ground_state": {"method": "r²SCAN", "program": "dft", "energy_above_hull_meV_per_atom": 0, "magnetic_order": "none"}, "run_times": {"this_property": ["r²SCAN single point with electric field gradients (10 atoms, 192 k-points): 6 s on 4 vCPUs (AMD EPYC)."]}}